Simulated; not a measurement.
{"formula": "SrCo2Sb2", "space_group": "I4/mmm", "property": "orbital make-up of the electronic states", "method": {"name": "r²SCAN, with Löwdin's projections of the states", "program": "our DFT code", "known_error": "In our tests on 61 crystals, our DFT code and VASP agreed within 0.05 eV on a centre and 1 point on a share nine times in ten, but another choice of orbitals often changes a share by 10 to 60% of itself, and typically moves a centre by 0.1 eV, or by 0.3 for an early metal's d and 0.7 for a metal's p."}, "notes": ["Our DFT code projects the states on free atoms' orbitals, made orthogonal by Löwdin's method, and our own script averages over energy, so counts and shares are approximate.", "A shell's centre is the mean energy of the middle 80% of its filled states, over all its element's atoms, and its marks are the means around their 10% and 90% points. Its count includes its share of the bonds, so a formally empty shell has one too.", "Energies are from the Fermi level, and states are counted down to −12 eV, or −17 for Sb 5s and Sb 5p. A shell may have gaps between its marks, so its centre is a mean and needn't be a level. Weight in a distant band can pull a mark far out, and the centre too.", "Densities of states are of both spins, and are converged to about 5%, except beside narrow peaks and in dips. Those at the Fermi level are averaged over about 0.1 eV, so beside a steep edge they take in its tail.", "The rest of the states lies in shells that aren't named, such as most elements' outer s, or in no orbital, as between the atoms. Most metals' empty p shells aren't projected on, so their neighbours' counts and shares take in part of that weight.", "The empty d shell of Sr is projected on for the shares, and not for the counts.", "The d shell of Sr is wide enough to take in part of the neighbours' states, so its weight at the Fermi level can be too high.", "These states are calculated without spin–orbit coupling, which would split Sb 5p.", "The remaining notes are on the crystal's structure and ground state.", "r²SCAN puts the magnetic metals Cr, Fe and Co too low in energy beside many of their compounds, so one that has been made can seem unstable, most of all where that element is among its competing phases.", "r²SCAN can give a metal moments that are too large, or that the real one lacks, and can choose the wrong order."], "structure": {"cell": {"a": 4.384, "c": 11.01}, "sites": [["Sr", "2a", 0, 0, 0], ["Co", "4d", 0, 0.5, 0.25], ["Sb", "4e", 0, 0, 0.3583]], "relaxed_in": "r²SCAN", "starting_structure": "a calculated one from the Alexandria database"}, "values": {"filled_shells": {"Co 3d": {"electrons_per_atom": 8.1, "centre_eV": -1.66, "lower_mark_eV": -3.4, "upper_mark_eV": -0.5}, "Sb 5s": {"electrons_per_atom": 1.7, "centre_eV": -10.14, "lower_mark_eV": -11.2, "upper_mark_eV": -6.2}, "Sb 5p": {"electrons_per_atom": 3.9, "centre_eV": -3.66, "lower_mark_eV": -5.4, "upper_mark_eV": -1.5}}, "states_at_the_fermi_level_per_eV_per_atom": 0.45, "mean_states_per_eV_per_atom_in_ranges_from_the_fermi_level": {"−1.5 to 0 eV": 1.22, "−0.3 to 0 eV": 0.56, "0 to 0.3 eV": 0.41, "0 to 1.5 eV": 0.55}, "shares_at_the_fermi_level_percent": {"Co 3d": 58, "Sb 5p": 20, "Sr 4d": 11, "Sb 5s": 3, "the rest": 8}, "states_at_the_fermi_level_per_eV_per_atom_of_its_element": {"Sr 4d": 0.25, "Co 3d": 0.65, "Sb 5s": 0.029, "Sb 5p": 0.22}}, "ground_state": {"method": "r²SCAN", "program": "our DFT code", "energy_above_hull_meV_per_atom": 159, "magnetic_order": "ferromagnetic"}, "notes_on_the_results": {"notes": ["Within 1.5 eV of the Fermi level the density of states, per eV and atom and averaged over about 0.1 eV, is highest (1.92) at −0.95 eV. It stays above half of that from −1.33 to −0.33 eV. Within 1.5 eV of the Fermi level it is lowest (0.36) at +0.65 eV."]}, "run_times": {"this_property": ["Our DFT code, r²SCAN single point with density of states, 2 runs (5 atoms, 9×9×9 k-mesh, 16×16×16 k-mesh for the density of states, spin-polarised): 28 to 32 s each on 16 vCPUs (AMD EPYC).", "Of these, the runs added for the analysis of the shells (methods run: r²SCAN) used 7.5 vCPU-minutes.", "Of these, the runs added for the analysis of the Fermi level (methods run: r²SCAN) used 8.5 vCPU-minutes.", "A calculation may also rest on runs that weren't added for it."]}}